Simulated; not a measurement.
{"formula": "Eu3Au2", "space_group": "R-3", "property": "magnetic ordering temperature, exchange couplings and magnons", "method": {"name": "r²SCAN+U (U = 5.4 eV on Eu) linear response, with a classical Monte Carlo", "program": "The DFT code and UppASD 6.0.2"}, "notes": ["The spins are turned slightly, with all the electrons free to relax, and the energy is mapped on E = −Σ J e·e over pairs of unit vectors, so a positive J favours parallel spins.", "The Curie–Weiss temperature is much rougher than an ordering temperature, and can have the wrong sign where couplings compete.", "A coupling's neighbours are the number of such pairs that an atom of its first site has, on average.", "An element's sites are numbered as they come in the structure.", "The values leave out spin–orbit coupling.", "The remaining notes are on the crystal's structure and ground state.", "r²SCAN puts Eu's filled 4f levels too high, which narrows the gap of a compound of divalent Eu or closes it, and its volume can be 5% too small.", "r²SCAN can choose the wrong magnetic order in a metal."], "structure": {"cell": {"a": 9.278, "c": 17.944}, "sites": [["Eu", "3a", 0, 0, 0], ["Eu", "6c", 0, 0, 0.1999], ["Eu", "18f", 0.0053, 0.2526, 0.5929], ["Au", "18f", 0.022, 0.6119, 0.5687]], "relaxed_in": "r²SCAN", "starting_structure": "a calculated one from the Materials Project"}, "values": {"curie_temperature_K": 162, "mean_field_temperature_K": 189, "curie_weiss_temperature_K": 186, "model_keeps_the_order": true, "magnon_bandwidth_meV": 20, "spin_wave_stiffness_meV_Å2": 79, "exchange_stiffness_pJ_per_m": 4.8, "mean_spins_with_what_they_induce_μB": {"Eu1": 7.31, "Eu2": 7.47, "Eu3": 7.45}, "chief_couplings": [{"pair": "Eu1–Eu2", "distance_Å": 3.59, "neighbours": 2, "J_meV": 5.55}, {"pair": "Eu2–Eu3", "distance_Å": 3.73, "neighbours": 3, "J_meV": 3.26}, {"pair": "Eu2–Eu3", "distance_Å": 4.38, "neighbours": 3, "J_meV": 3.91}, {"pair": "Eu1–Eu3", "distance_Å": 3.75, "neighbours": 6, "J_meV": 1.26}, {"pair": "Eu3–Eu3", "distance_Å": 3.83, "neighbours": 1, "J_meV": 4.14}, {"pair": "Eu3–Eu3", "distance_Å": 4.02, "neighbours": 2, "J_meV": 7.46}, {"pair": "Eu3–Eu3", "distance_Å": 4.06, "neighbours": 2, "J_meV": 3.13}, {"pair": "Eu2–Eu2", "distance_Å": 5.49, "neighbours": 3, "J_meV": 3.65}]}, "ground_state": {"method": "r²SCAN", "program": "dft", "energy_above_hull_meV_per_atom": 0, "magnetic_order": "ferromagnetic"}, "notes_on_the_results": {"notes": ["Europium's couplings are weak, so they can be sensitive to the PAW data, to the U, and to the orbitals on which that acts, which here are orthogonalised pseudo-atomic ones.", "In this calculation it is a metal. The moment on Au (0.15 μB) counts as induced, and not as a spin. Induced moments are by Hirshfeld's partitioning.", "All of one atom's couplings add up to: Eu1 +31.9, Eu2 +58.4, Eu3 +47.3 meV. The model fades them out between 12 and 24 Å, and each sum is of the faded ones, though the chief couplings are given whole. Couplings that aren't listed change these sums markedly.", "In the model this order is stable against every small turn, so no spiral, canting or other order lies lower.", "The magnons are from linear spin-wave theory without anisotropy. Their stiffness is the geometric mean of three principal values that run from 68 to 86 meV Å². The higher magnons would be broadened by the electrons' spin flips.", "The response is on a k-mesh of 216 points, with a smearing of 0.1 eV.", "A metal's distant couplings converge slowly. In our test on 142 metals of up to 16 atoms, by the force theorem, a k-mesh 1.5 times as fine, with the couplings faded out by 36 Å, changed the mean-field temperature by a median 1%. It changed those stiffnesses and magnon speeds that we would give as values by a median 3%, and one in ten by over 14%, and it reversed the order's stability against small turns in 9 of the metals."]}, "run_times": {"this_property": ["r²SCAN+U single point (15 atoms, 50 k-points, spin-polarised, light settings): 29 s on 4 vCPUs (AMD EPYC).", "r²SCAN+U single point with exchange couplings (15 atoms, 6×6×6 k-mesh, spin-polarised): 53 min on 16 vCPUs (Intel Xeon).", "UppASD, classical Heisenberg Monte Carlo temperature scan with the model's ground state and spin waves (9 spins and 5,234 couplings per cell, supercells of some thousands of spins): 4.0 min on 4 vCPUs (AMD EPYC).", "Together these used 15 vCPU-hours."]}}